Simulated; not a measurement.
{"formula": "Ba3(CO3)Cl4", "space_group": "Pnma", "property": "elastic stiffness", "method": {"name": "r²SCAN, from the stresses under strains of about 1% with the atoms relaxed, at 0 K", "program": "dft", "known_error": "In our tests of r²SCAN on semiconductors and insulators without moments, the bulk modulus was typically 6% from the measured one (167 crystals), and the shear modulus 4%, mostly too high (57)."}, "notes": ["The constants are the independent ones, in Voigt's notation, with x along a and y in the plane of a and b.", "The first three moduli are a polycrystal's, as Hill's means of Reuss's and Voigt's bounds, and they give the sound speeds and the Debye temperature. The hydrostatic bulk modulus is a single crystal's, in the limit of zero pressure. The minimum conductivity is Cahill's estimate of what vibrations alone would carry in the same solid fully disordered, at high temperature, and isn't the crystal's.", "An elastically stable crystal can still have unstable vibrations.", "The remaining notes are on the crystal's structure and ground state.", "The gap in r²SCAN is typically 20 to 30% too narrow, by our tests."], "structure": {"cell": {"a": 8.411, "b": 9.557, "c": 12.472}, "sites": [["Ba", "4c", 0.045, 0.25, 0.0354], ["Ba", "8d", 0.0501, 0.5075, 0.3195], ["C", "4c", 0.2775, 0.25, 0.2887], ["O", "4c", 0.1403, 0.25, 0.2437], ["O", "8d", 0.1573, 0.6324, 0.8137], ["Cl", "4c", 0.1617, 0.25, 0.7965], ["Cl", "4c", 0.4514, 0.25, 0.0143], ["Cl", "8d", 0.1952, 0.5409, 0.08]], "relaxed_in": "r²SCAN", "starting_structure": "a calculated one from the Materials Project"}, "values": {"bulk_modulus_GPa": 34.9, "shear_modulus_GPa": 15.9, "young_modulus_GPa": 41.4, "poisson_ratio": 0.3, "elastically_stable": true, "elastic_constants_GPa": {"C11": 65.7, "C12": 25.7, "C13": 25.9, "C22": 65.3, "C23": 24.4, "C33": 40.3, "C44": 15.5, "C55": 13.1, "C66": 21.9}, "density_g_per_cm3": 4.07, "hydrostatic_bulk_modulus_GPa": 33.9, "bulk_modulus_bounds_GPa": [33.9, 35.9], "shear_modulus_bounds_GPa": [15.3, 16.5], "universal_anisotropy_index": 0.42, "bulk_over_shear_modulus": 2.2, "young_moduli_along_x_y_z_GPa": [47.1, 48.5, 26.4], "linear_compressibilities_along_x_y_z_per_TPa": [5.93, 6.63, 17.0], "longitudinal_sound_speed_km_per_s": 3.71, "transverse_sound_speed_km_per_s": 1.98, "mean_sound_speed_km_per_s": 2.21, "debye_temperature_K": 232, "minimum_lattice_thermal_conductivity_W_per_m_K": 0.53}, "ground_state": {"method": "r²SCAN", "program": "dft", "energy_above_hull_meV_per_atom": 0, "magnetic_order": "none"}, "run_times": {"this_property": ["r²SCAN relaxation in a fixed cell for the elastic constants, 7 runs (44 atoms, 24 k-points): from 31 s (6 steps) to 2.1 min (7 steps) on 16 vCPUs, summing to 8.4 min."]}}